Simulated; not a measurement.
{"fragment": "CHOH", "formula": "CH2O", "face": "HfSi(210)", "about": "Part of a network of reactions for the thermal atomic layer deposition of HfSi on itself. The slab was cut from the crystal at rev-vdW-DF2's lattice (a = 6.878, b = 3.778, c = 5.234 Å), and is 6.0 Å thick, with its lowest 42% of atoms held and Si outermost. In rev-vdW-DF2 it had the lowest surface energy of 39 endings of 9 low-index faces that aren't polar, each in its smallest cell, at chemical potentials midway between those of the film's equilibria with its two neighbouring solids. In rev-vdW-DF2's tests of this slab with Cl, CO and an adatom, a finer k-mesh than the energies' moved an energy of adsorption by up to 0.004 eV (0.2%), a wider cell (where the site was the same) by 0.009 eV (0.5%), and more held layers by 0.07 eV (4.1%), where the percentages are of those energies' mean size.", "method": "Plane-wave PAW DFT. rev-vdW-DF2 made the structures and vibrations, from starts that learned potentials proposed, and r²SCAN+rVV10, optB88-vdW and RPBE are single points on those structures. optB88-vdW is close kin to rev-vdW-DF2, so their agreement shows little, and RPBE has no dispersion, so it binds large fragments too weakly. A star marks what is adsorbed. Each fragment is alone in its cell on a clean face, where a film that grows is crowded and rough. Energies are electronic, with no zero-point energy unless they say so. The slab is Hf24Si24, with its lowest 20 atoms held, in a cell of 1.07 nm² by 22.5 Å, with a dipole correction. Its k-mesh is 2×2 shifted for structures and 3×3 for energies, which are extrapolated from a Gaussian smearing of 0.2 eV. Each energy had a search for lower electronic states. rev-vdW-DF2's also tested for a magnet, and the other methods have spin only where it found one. Free molecules and solids were relaxed in rev-vdW-DF2 too, in cells and meshes of their own, and each method has one cutoff for them and the slab. Atoms count as bonded within 1.22 times the sum of their covalent radii plus 0.1 Å, and hollows of different stacking aren't told apart. Wavenumbers are with the slab held still, so by the reduced mass the stretch of a bond to one of its atoms is too low, by up to about half where that atom is much the lighter.", "search": "The learned potential PET-MAD relaxed 40 starts, which were made by docking it at random sites. It then tried 16 changes to the lowest. Another learned potential relaxed 96 more starts. DFT relaxed 5 of the proposed structures.", "known_errors": ["Against 9 binding energies of H, O and small molecules on Ru, Rh and Ir, derived from measurements, the mean absolute error was 0.33 eV (29% of the mean size) in rev-vdW-DF2, 0.49 (43%) in r²SCAN+rVV10, 0.33 (29%) in optB88-vdW and 0.29 (25%) in RPBE. In rev-vdW-DF2, all of them were too strong. RPBE's error is mostly that of NH₃ and two alkanes, which it binds too weakly or not at all. In rev-vdW-DF2, 7 differences between them of over 0.2 eV (0.61 on average) were 25% off, and 100% had the right sign. So rev-vdW-DF2 missed our pass mark (0.2 eV and 25%, with differences under 50% off and 85% right in sign). Trends between faces are barely tested. No measured case had a halogen, a precursor or a large ligand, or was on Mo or a compound.", "A random 75 early fragments were searched again, about three times as hard and from another seed. In rev-vdW-DF2 that found a state over 0.1 eV lower (3% of a mean formation energy) in 6 of them, by at most 0.8 eV. The larger ones among them had had about 50 to 65 starts on PET-MAD, where later ones have 112."], "formation_energy_eV": {"reaction": "CH4(g) + H2O(g) → CHOH* + 2 H2(g)", "rev-vdW-DF2": 1.14, "r²SCAN+rVV10": 1.24, "optB88-vdW": 1.11, "RPBE": 1.95, "range": "0.84 eV, 62% of their mean size (0.13 eV without RPBE)", "signs": "agree"}, "in_rev-vdW-DF2": {"bonded": "C to 2 Hf and 1 Si; O to 1 Hf", "bonds_to_the_slab_Å": {"C1–Si(s)": [1.9], "C1–Hf(s)": [2.4, 2.41], "O3–Hf(s)": [2.22]}, "own_bonds_Å": {"C1–H2": 1.11, "C1–O3": 1.49, "O3–H4": 0.98}, "bader_charge_e": -1.23, "bader_charges_e": {"C1": -0.78, "H2": 0.05, "O3": -1.06, "H4": 0.57}, "work_function_eV": {"clean": 4.4, "with_it": 4.01}, "d_band_centre_of_the_bonded_atoms_when_clean_eV": 1.42, "largest_move_of_a_slab_atom_Å": 0.25, "wavenumbers_cm-1": "147 248 321 348 514 559 631 829 1128 1142 2896 3556", "poses_and_their_eV_above_it_on_the_structures_mesh": [["C to 2 Hf and 1 Si; O to 1 Hf", 0.0], ["C to 2 Hf and 1 Si; O to 1 Hf", 0.04], ["C to 2 Hf and 1 Si; O to 1 Hf", 0.25], ["C to 2 Hf and 1 Si; O to 1 Hf", 0.31], ["C to 2 Hf and 1 Si; O to 1 Hf", 0.35]], "structure_Å": "C1 0.00 0.00 1.00; H2 0.78 -0.52 1.58; O3 -1.29 -0.04 1.74; H4 -1.38 0.77 2.28; Hf(s) 0.93 -1.27 -0.84; Hf(s) -1.97 0.06 -0.37; Si(s) 0.33 1.62 0.07"}, "run_times": ["a search for a fragment's poses with the learned potential PET-MAD (52 atoms): 80 s on 16 vCPUs (Intel Xeon).", "relaxations with a learned potential, and not DFT (52 atoms): 19 s on one shared H100.", "rev-vdW-DF2 relaxation of a slab, 6 runs (48 to 52 atoms): 50 to 197 s each on 16 vCPUs (AMD EPYC, Intel Xeon).", "rev-vdW-DF2 single point on a slab, with a search for lower electronic states, 3 runs (48 to 52 atoms): 25 to 292 s each on 16 vCPUs (Intel Xeon).", "r²SCAN+rVV10 single point on a slab, with a search for lower electronic states, 2 runs (48 to 52 atoms): 90 to 151 s each on 16 vCPUs (AMD EPYC).", "optB88-vdW single point on a slab, with a search for lower electronic states, 2 runs (48 to 52 atoms): 50 to 114 s each on 16 vCPUs (AMD EPYC, Intel Xeon).", "RPBE single point on a slab, with a search for lower electronic states, 2 runs (48 to 52 atoms): 24 to 32 s each on 16 vCPUs (AMD EPYC, Intel Xeon).", "rev-vdW-DF2 force constants of an adsorbate by finite differences in the DFT code (52 atoms): 635 s on 16 vCPUs (AMD EPYC)."]}